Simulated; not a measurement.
{"step": "HfNF3* → HfF3* + N*", "face": "HfN(100)", "about": "Part of a network of reactions for the thermal atomic layer deposition of HfN on itself. The slab was cut from the crystal at rev-vdW-DF2's lattice (a = 4.529 Å), and is 6.9 Å thick, with its lowest 50% of atoms held and Hf and N outermost. In rev-vdW-DF2 it had the lowest surface energy of 6 endings with the film's own formula, of 6 low-index faces that aren't polar, each in its smallest cell. In rev-vdW-DF2's tests of this slab with Cl, CO and an adatom, a finer k-mesh than the energies' moved an energy of adsorption by up to 0.02 eV (1.1%), a wider cell (where the site was the same) by 0.01 eV (0.6%), and more held layers by 0.07 eV (3.0%), where the percentages are of those energies' mean size. Its low work function can bring the program's warning of density in the vacuum, but 7.5 Å more vacuum moved the energies of NH₃, NH₂ and Br by at most 0.001 eV (0.1% of their binding). Vibrations are taken on a rigid slab, so by the reduced mass the stretch of a bond to one of its N, other than H's, can be a quarter or more too low.", "method": "Plane-wave PAW DFT in our DFT code. rev-vdW-DF2 made the structures and vibrations, from starts that learned potentials proposed, and r²SCAN+rVV10, optB88-vdW and RPBE are single points on those structures. optB88-vdW is close kin to rev-vdW-DF2, so their agreement shows little, and RPBE has no dispersion, so it binds large fragments too weakly. A star marks what is adsorbed. Each fragment is alone in its cell on a clean face, where a film that grows is crowded and rough. Energies are electronic, with no zero-point energy unless they say so. The slab is Hf40N40, with its lowest 40 atoms held, in a cell of 1.03 nm² by 25 Å, with a dipole correction. Its k-mesh is 2×2 shifted for structures and 3×3 for energies, which are extrapolated from a Gaussian smearing of 0.2 eV. Each energy had a search for lower electronic states. rev-vdW-DF2's also tested for a magnet, and the other methods have spin only where it found one. Wavenumbers are with the slab held still, so by the reduced mass the stretch of a bond to one of its atoms is too low, by up to about half where that atom is much the lighter. Reactants and products are each at their lowest found, and apart, from runs that aren't among those timed here. Atoms count as bonded within 1.22 times the sum of their covalent radii plus 0.1 Å, and hollows of different stacking aren't told apart.", "search": "The learned potential PET-MAD began 18 scans and 40 guesses with the bonds half made, and refined the lowest, which it also tried at 24 other places. Another learned potential climbed from 32 copies of the lowest tops. DFT tried 3 of the lowest paths, and a lower one may exist. Moves between sites and conformers are taken to be faster than the step. One calculator jumped between all these structures, which is the likely cause of any warning on its trajectory's energy.", "known_errors": ["Against 15 barriers of small molecules on Ru, Rh, Ir and NiAl, derived from measurements (three are those of functionals that match molecular beams, one of them RPBE), the mean absolute error was 0.41 eV (46% of the mean size) in rev-vdW-DF2, 0.50 (55%) in r²SCAN+rVV10, 0.35 (39%) in optB88-vdW and 0.16 (18%) in RPBE. On average rev-vdW-DF2 put the 7 from the gas 0.56 eV (77%) too low, the 5 splittings on the surface 0.29 eV (31%) too low and the 3 recombinations 0.28 eV (22%) too high. In rev-vdW-DF2, 29 differences between them of over 0.2 eV (0.87 on average) were 58% off, and 86% had the right sign. So rev-vdW-DF2 missed our pass mark (0.2 eV and 25%, with differences under 50% off and 85% right in sign). RPBE met it. Trends between faces are barely tested. No measured case had a halogen, a precursor or a large ligand, or was on Mo or a silicide.", "In all 26 whole reactions that were checked against tabulated enthalpies (of metal halides, carbonyls and RuO₄), all four methods put the way from the gaseous precursor to the film too far uphill, by a mean 1.6 to 1.9 eV a molecule (47% to 57% of the mean size). Their spread doesn't show this error, and how it's shared among the steps is unknown.", "A random 162 steps were searched again on PET-MAD alone, about three times as hard and from another seed. In rev-vdW-DF2 its top was over 0.1 eV lower (about 14% of a typical barrier) in 24, and that much higher in 11. Only 10 of the lower ones were converged saddles that lead to the products, and those were at most 0.5 eV lower.", "As a test of the program alone, VASP made r²SCAN+rVV10 single points on the same structures for 1099 steps of smaller fragments without spin. Its barriers differed from our DFT code's by a mean 0.004 eV (0.6% of their mean size), and by at most 0.03."], "outcome": "The top is a saddle that was converged on DFT's forces, with a negative curvature along its mode. DFT relaxations from its two sides gave the structures before and after it. Those could stop at 0.05 eV/Å, so either may be a shelf and no true minimum.", "top_above_the_reactants_eV": {"rev-vdW-DF2": 3.15, "r²SCAN+rVV10": 3.34, "optB88-vdW": 3.11, "RPBE": 2.96, "range": "0.38 eV, 12% of their mean size (0.23 eV without RPBE)"}, "reaction_energy_eV": {"rev-vdW-DF2": 2.65, "r²SCAN+rVV10": 2.71, "optB88-vdW": 2.59, "RPBE": 2.42, "range": "0.29 eV, 11% of their mean size (0.12 eV without RPBE)", "signs": "agree"}, "rates": {"about": "By transition-state theory, at kT/h over the highest in free energy of the top and the two sides, with no tunnelling, diffusion or count of equivalent paths. Where two fragments meet, a constant is per site, and is to be multiplied by both coverages. The adsorbate's atoms vibrate harmonically on a rigid slab, with imaginary modes and those under 50 cm⁻¹ raised to that, which understates the entropy of what is loosely bound.", "°C": [200, 300, 400], "forward": {"rev-vdW-DF2_zero_point_change_to_the_top_eV": -0.04, "rev-vdW-DF2_prefactor_over_the_top_at_300_°C_per_s": "1.8e+13", "log10_rate_constant_per_s": {"rev-vdW-DF2": [-19.9, -14.1, -10.0], "r²SCAN+rVV10": [-22.0, -15.8, -11.4], "optB88-vdW": [-19.5, -13.8, -9.7], "RPBE": [-18.0, -12.5, -8.6], "range": [4.0, 3.3, 2.8], "range_without_RPBE": [2.5, 2.0, 1.7]}}, "backward": {"rev-vdW-DF2_zero_point_change_to_the_top_eV": -0.02, "rev-vdW-DF2_prefactor_over_the_top_at_300_°C_per_s": "2.1e+12", "log10_rate_constant_per_s": {"rev-vdW-DF2": [7.2, 8.1, 8.8], "r²SCAN+rVV10": [5.8, 7.0, 7.8], "optB88-vdW": [6.9, 7.9, 8.6], "RPBE": [6.7, 7.7, 8.4], "range": [1.4, 1.1, 1.0], "range_without_RPBE": [1.4, 1.1, 1.0]}}}, "in_rev-vdW-DF2": {"apart": {"HfNF3*": "Hf to 4 Hf and 1 N; F to 1 Hf (×3); N to 1 Hf", "HfF3*": "Hf to 4 Hf and 1 N; F to 1 Hf (×2)", "N*": "N to 2 Hf"}, "along_the_path": {"before": {"eV_against_the_top_on_the_structures_mesh": -3.14, "parting_Hf1–N5_Å": 1.9, "bonded": "Hf to 4 Hf and 1 N; F to 1 Hf (×3); N to 1 Hf"}, "top": {"eV_against_the_top_on_the_structures_mesh": 0.0, "parting_Hf1–N5_Å": 3.0, "bonded": "Hf to 4 Hf and 1 N; F to 1 Hf (×2); N to 2 Hf"}, "after": {"eV_against_the_top_on_the_structures_mesh": -0.07, "parting_Hf1–N5_Å": 3.62, "bonded": "Hf to 4 Hf and 1 N; F to 1 Hf (×2); N to 2 Hf"}}, "at_the_top": {"bonds_to_the_slab_Å": {"Hf1–N(s)": [2.29], "Hf1–Hf(s)": [3.01, 3.25, 3.28, 3.4], "F2–Hf(s)": [2.15], "F3–Hf(s)": [2.23], "N5–Hf(s)": [2.02, 2.06]}, "own_bonds_Å": {"Hf1–F2": 2.09, "Hf1–F3": 2.07, "Hf1–F4": 1.91}, "bader_charge_e": -1.67, "bader_charges_e": {"Hf1": 1.98, "F2": -0.76, "F3": -0.77, "F4": -0.71, "N5": -1.41}, "work_function_eV": {"clean": 2.87, "with_it": 4.14}, "d_band_centre_of_the_bonded_atoms_when_clean_eV": 1.44, "largest_move_of_a_slab_atom_Å": 0.63, "wavenumbers_cm-1": "31 70 83 97 136 143 188 283 297 338 377 396 415 585 616", "structure_Å": "Hf1 0.00 0.00 2.25; F2 1.10 1.77 2.04; F3 1.86 -0.91 2.16; F4 -0.70 -0.58 3.93; N5 -2.11 2.05 1.64; Hf(s) 1.24 1.93 -0.09; Hf(s) 2.23 -1.19 -0.03; Hf(s) -1.91 0.81 0.07; Hf(s) -0.86 -2.18 0.00; N(s) 0.22 -0.08 -0.03; Hf(s) -2.69 3.57 0.37"}}, "doubts": ["Some of these results are doubtful; see the notes after them."], "notes_on_the_results": {"doubts": ["On a rigid slab the saddle has no imaginary mode, so its lowest one is left out of the rates."]}, "run_times": ["a search for a fragment's poses with the learned potential PET-MAD (85 atoms): 368 s on 16 vCPUs (Intel Xeon).", "a search for a step's saddles with the learned potential PET-MAD (85 atoms): 778 s on 16 vCPUs (AMD EPYC).", "rev-vdW-DF2 search for a saddle and its ends in our DFT code, with the learned potential PET-MAD choosing the steps (85 atoms): 1,095 s on 16 vCPUs (AMD EPYC).", "rev-vdW-DF2 relaxation of a slab in our DFT code (80 atoms): 41 s on 16 vCPUs (AMD EPYC).", "rev-vdW-DF2 single point on a slab in our DFT code, with a search for lower electronic states, 3 runs (80 to 85 atoms): 50 to 641 s each on 16 vCPUs (AMD EPYC, Intel Xeon).", "r²SCAN+rVV10 single point on a slab in our DFT code, with a search for lower electronic states, 2 runs (80 to 85 atoms): 185 to 188 s each on 16 vCPUs (AMD EPYC).", "optB88-vdW single point on a slab in our DFT code, with a search for lower electronic states, 2 runs (80 to 85 atoms): 68 to 447 s each on 16 vCPUs (AMD EPYC, Intel Xeon).", "RPBE single point on a slab in our DFT code, with a search for lower electronic states, 2 runs (80 to 85 atoms): 60 to 117 s each on 16 vCPUs (AMD EPYC, Intel Xeon).", "searches for saddles and their ends with a learned potential, and not DFT (85 atoms): 21 s on one shared H100.", "rev-vdW-DF2 force constants of an adsorbate by finite differences in our DFT code (85 atoms): 397 s on 16 vCPUs (AMD EPYC)."]}